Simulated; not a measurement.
{"formula": "ZnGa2GeN4", "space_group": "I-42m", "property": "point defect", "of": {"defect": "Al on Zn's site"}, "method": {"name": "HSE06 supercell at one k-point, with the atoms held where r²SCAN left them after a search in PBEsol, and corrected for its size", "program": "VASP 6.6.1, with our DFT code for the band gap and the permittivities, and pydefect 0.10.1 for the correction", "known_error": "Twenty donors' levels were 0.13 eV from measured ones on average, but the eight deeper than 0.1 eV were 0.3 off and the worst 1.2."}, "notes": ["Charges from +1 to −1 were calculated, in a supercell of 80 atoms whose images lie 10.0 Å apart. There, at one mean-value k-point, away from Γ, VASP relaxed nine defect structures with PBEsol, and then, with r²SCAN, the best at each charge that the defect held. A relaxation stops, often at its first step in the second functional, once it is predicted to gain under 4 meV more in the first or 8 meV in the second, and that gain is counted. One that runs out of steps may have up to 50 meV left. The size correction (after Kumagai and Oba) uses a static permittivity of 9.9 to 10.1 by axis.", "Only the nearest neighbours are listed, so longer bonds may be left out.", "The remaining notes are on the crystal's structure and ground state.", "The gap in r²SCAN is typically 20 to 30% too narrow, by our tests."], "caution": "Some of these results are doubtful; see the notes after them.", "values": {"host_band_gap_eV": 2.99, "stable_charges": [1, 0], "transition_levels": [{"charges": "+1/0", "above_valence_band_eV": 2.96, "below_conduction_band_eV": 0.03, "kind": "shallow donor"}]}, "structure": {"cell": {"a": 4.524, "c": 8.867}, "sites": [["Zn", "2a", 0, 0, 0], ["Ga", "4d", 0, 0.5, 0.25], ["Ge", "2b", 0, 0, 0.5], ["N", "8i", 0.234, 0.234, 0.3748]], "relaxed_in": "r²SCAN", "starting_structure": "a calculated one from the Alexandria database"}, "ground_state": {"method": "r²SCAN", "program": "our DFT code", "energy_above_hull_meV_per_atom": 6, "magnetic_order": "none"}, "notes_on_the_results": {"notes": ["VASP then ran HSE06 on two of the defect's structures and on the perfect cell, with the atoms held. Those are the states that were stable in r²SCAN or might become so, and the hybrid hasn't tested any other charge. The valence-band top is the perfect cell's highest level, moved by r²SCAN's step from its k-point to the true top, and the gap of 3.0 eV is HSE06's by our DFT code.", "As the Fermi level rises through the gap, the defect's charge goes from +1 to 0. (+1/0) is shallow: no deeper state of its electron was found, and a hydrogen-like model with a calculated band mass of 0.19 free-electron masses binds it by roughly 0.026 eV. No negative state was found to be stable in the gap.", "Counting from the valence-band top, the study from r²SCAN's energies, in the same gap, has (+1/0) shallow, about 0.026 eV from the conduction-band bottom by a hydrogen-like model.", "At a charge of +1, it has 4 N at 1.92 Å, where Zn had 4 N at 2.03 Å.", "In HSE06 some of the charge is in a band at a charge of 0, so that state is left out.", "At a charge of −1 the extra electrons spread widely from each of the search's usual starting structures that settled in PBEsol, whose conduction band lies too low. So three distorted starting structures were relaxed again at a k-point where that band lies 1.04 eV higher. None gave a settled structure with those electrons localised in the gap. A DX centre isn't ruled out.", "These further numbers aren't settled. A state at a charge of 0 isn't counted, since some of the charge is in a band. If it is counted, then by HSE06's own states, at +1 and 0, (+1/0) lies 0.56 eV inside the conduction band. The energy of so spread an electron depends on the cell. At its one k-point, the perfect crystal's lowest empty level lies 0.95 eV above the conduction-band bottom, and the electron gains up to 0.14 eV by exchange with itself.", "A shallow level's depth isn't the hybrid's own, since the model takes its mass and permittivity from the study in r²SCAN. HSE06 often makes so wide a gap too narrow, by a few tenths of an eV or, in the widest, by over 2 eV, so levels may lie further from one edge or both than is given, and one just inside the true gap may be missed."]}, "run_times": {"this_property": ["Our DFT code, r²SCAN single point (8 atoms, 5×5×5 k-mesh): 7 s on 4 vCPUs (AMD EPYC).", "Our DFT code, HSE06 single point (8 atoms, 5×5×5 k-mesh): 13 s on 16 vCPUs (AMD EPYC).", "Our DFT code, r²SCAN single point with band energies (8 atoms, 245 k-points, bands at 4 k-points): 8 s on 4 vCPUs (AMD EPYC).", "Our DFT code, r²SCAN DFPT Γ-point phonons, permittivity and Born charges with their ground state (8 atoms, 147 k-points, further k-points of its own for the field's response): 83 s on 4 vCPUs (Intel Xeon Platinum 8488C).", "pydefect, finite-size charge corrections, 9 runs: 2 to 3 s each on 4 vCPUs, summing to 22 s.", "Its runs, timed or not, include those on the perfect crystal, and the semilocal search for the defect's structures."]}}